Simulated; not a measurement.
{"formula": "Sr3MgSn3", "space_group": "C2/m", "property": "relaxed structure and formation energy", "method": {"name": "r²SCAN", "program": "dft", "known_error": "On alloys and other crystals with few anions or none in our tests, it missed measured formation enthalpies by 0.05 eV per atom and volumes by 1.5% on average. Its competing phases and elements may have used any of our builds. Put on one zero, their energies agreed within 0.13 meV per atom in nine of ten, but about one magnetic run in fifty ended in another state."}, "notes": ["A learned potential took the relaxation's first steps, and DFT finished it. No distortion of lower symmetry was looked for, except any that an order of spins or orbitals brings, so the crystal may be unstable against one.", "The values with spin–orbit coupling rest on a further run, with no atom moved. All the others leave it out.", "The hull is built from a list of measured and predicted phases of these elements, in the same method. Most of those were relaxed by a learned potential and then loosely by DFT, which in a few left the potential's cell as it was.", "The states at the Fermi level are averaged over about 0.1 eV.", "A label such as Sr1 counts that element's sites, in the structure's order.", "The formation energy is relative to fcc Sr (ferromagnetic in r²SCAN, unlike the real metal; the moments lower that metal by about 8 meV per Sr atom), hcp Mg and grey Sn.", "Our list of phases has no other structure of this formula, so none was compared.", "r²SCAN puts grey tin, the reference for Sn, about 0.1 eV per atom too far below white tin, the metal (against the real difference in Mehl et al., arXiv:2010.07168). So a metal's formation energy can be about 0.1 eV too high for each Sn atom, as our fit to measured intermetallics also finds, with a wide scatter. That changes its energy above the hull only where elemental Sn is a competing phase."], "values": {"formation_energy_eV_per_atom": -0.714, "energy_above_hull_meV_per_atom": 26, "cohesive_energy_eV_per_atom": 3.12, "band_gap_eV": 0.0, "states_at_fermi_level_per_eV_per_atom": 0.23, "unenhanced_sommerfeld_coefficient_mJ_per_K2_per_mol_of_atoms": 0.54, "density_g_per_cm3": 4.66, "volume_Å3_per_atom": 32.76, "magnetic_order": "none", "formation_energy_with_spin_orbit_eV_per_atom": -0.716, "band_gap_with_spin_orbit_eV": 0.0, "states_at_fermi_level_with_spin_orbit_per_eV_per_atom": 0.23, "dimensions_of_bonding": 3, "is_polar": false, "nearest_neighbours_Å": {"Mg–Sn": 2.95, "Sn–Sn": 2.95, "Sr–Sn": 3.41}, "neighbours": {"Sr1": "7 Sn at 3.46 to 4.00 Å, 4 Mg (2 at 3.55, 1 at 3.61 and 1 at 3.67 Å) and 4 Sr (1 at 4.11, 1 at 4.21 and 2 at 4.28 Å)", "Sr2": "7 Sn at 3.48 to 3.61 Å and 8 Sr at 3.95 to 4.51 Å", "Sr3": "6 Sn at 3.41 to 3.59 Å, 2 Mg at 3.87 Å and 6 Sr at 3.95 to 4.35 Å", "Mg": "4 Sn (2 at 2.95, 1 at 2.97 and 1 at 2.98 Å), 6 Sr at 3.55 to 3.87 Å and 2 Mg at 3.80 Å", "Sn1": "3 Mg (2 at 2.95 and 1 at 2.98 Å), 1 Sn at 2.95 Å and 5 Sr (1 at 3.41, 2 at 3.56 and 2 at 3.58 Å) [1 more Sr at 4.00 Å]", "Sn2": "2 Sn at 2.97 Å (102° apart) and 7 Sr at 3.42 to 3.61 Å", "Sn3": "1 Mg at 2.97 Å, 1 Sn at 2.97 Å and 7 Sr at 3.46 to 3.59 Å"}, "lowest_mixture_of_other_formulas": [{"formula": "SrSn", "space_group": "Cmcm", "share_of_atoms": 0.571, "formation_energy_eV_per_atom": -0.795, "structure_is_from": "the Materials Project"}, {"formula": "SrMgSn", "space_group": "Pnma", "share_of_atoms": 0.429, "formation_energy_eV_per_atom": -0.667, "structure_is_from": "the Materials Project"}], "energy_above_that_mixture_meV_per_atom": 26}, "structure": {"cell": {"a": 12.215, "b": 5.042, "c": 15.927, "beta": 110.79}, "sites": [["Sr", "4i", 0.0231, 0, 0.3785], ["Sr", "4i", 0.0967, 0, 0.9215], ["Sr", "4i", 0.2406, 0, 0.2241], ["Mg", "4i", 0.2615, 0, 0.5922], ["Sn", "4i", 0.3718, 0, 0.4524], ["Sn", "4i", 0.3859, 0, 0.9241], ["Sn", "4i", 0.4613, 0, 0.766]], "relaxed_in": "r²SCAN", "before_relaxation": {"source": "a calculated one from the Alexandria database", "space_group": "C2/m", "cell": {"a": 12.279, "b": 5.05, "c": 15.949, "beta": 110.61}, "sites": [["Sr", "4i", 0.0226, 0, 0.3786], ["Sr", "4i", 0.0972, 0, 0.9211], ["Sr", "4i", 0.2408, 0, 0.2243], ["Mg", "4i", 0.2617, 0, 0.5929], ["Sn", "4i", 0.3717, 0, 0.4519], ["Sn", "4i", 0.3852, 0, 0.9245], ["Sn", "4i", 0.4626, 0, 0.766]]}}, "notes_on_the_results": {"notes": ["The relaxed crystal is itself among the listed phases, one from Alexandria.", "No moments survive from a start with parallel spins.", "It has no gap, as the valence and conduction bands overlap, by at least 0.34 eV.", "With spin–orbit coupling it has no gap, as the valence and conduction bands overlap by at least 0.35 eV. Without it there is none, as they overlap by at least 0.34 eV. The two overlaps come from different k-points, so a change in them needn't all be the coupling's."]}, "run_times": {"relaxation_and_ground_state": ["The learned potential PET-MAD, first guess at the structure, which DFT may not use (14 atoms): 17 s on 4 vCPUs (AMD EPYC).", "r²SCAN single point (14 atoms, 25 k-points, spin-polarised): 28 s on 4 vCPUs (AMD EPYC).", "r²SCAN single point, 3 runs (14 atoms): from 9 s (100 k-points, light settings) to 16 s (225 k-points) on 16 vCPUs (AMD EPYC), summing to 40 s.", "r²SCAN relaxation, 2 runs (14 atoms): 14 s (48 k-points, 6 steps) and 20 s (108 k-points, 5 steps) on 16 vCPUs (AMD EPYC).", "r²SCAN single point with band energies, 3 runs (14 atoms, 120 k-points): from 14 s (bands at 28 k-points) to 26 s (bands at 144 k-points) on 16 vCPUs (AMD EPYC), summing to 56 s.", "r²SCAN single point with density of states (14 atoms, 54 k-points, 432-point k-mesh for the density of states): 21 s on 16 vCPUs (AMD EPYC).", "r²SCAN+SOC single point with density of states (14 atoms, 54 k-points, 432-point k-mesh for the density of states): 73 s on 16 vCPUs (AMD EPYC).", "r²SCAN+SOC single point with band energies (14 atoms, 54 k-points, bands at 14 k-points): 27 s on 16 vCPUs (AMD EPYC).", "Together these used 70 vCPU-minutes."]}}